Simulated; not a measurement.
{"formula": "VFe2Rh5", "space_group": "Pbam", "property": "magnetic ground state among collinear orders", "method": {"name": "r²SCAN", "program": "dft", "known_error": "On metals of V to Ni other than oxides and halides in our tests, it told rightly whether a magnet has a net moment or is an antiferromagnet in 82 of 96, made strong magnets' net moments 14% too large on average, and gave moments to 13 of 22 that have no magnetic order. Its competing phases and elements may have used any of our builds. Put on one zero, their energies agreed within 0.13 meV per atom in nine of ten, but about one magnetic run in fifty ended in another state."}, "notes": ["The moments are spins alone, and a site's is that within a sphere whose radius is about 0.4 of its atom's shortest bond.", "A label such as Rh1 counts that element's sites, in the structure's order.", "Moments that are too large can reverse the polarisation's sign, as they do in iron.", "r²SCAN puts the magnetic metals Cr, Fe and Co too low in energy beside many of their compounds, so one that has been made can seem unstable, most of all where that element is among its competing phases.", "In our tests r²SCAN made most magnetic metals' net moments too large, a few by over half. A weak moment can be several times too large, and even a large one may not be real."], "caution": "Some of these results are doubtful; see the notes after them.", "values": {"magnetic_order": "ferrimagnetic", "kind_of_order_is_decided_in_this_method": true, "net_moment_μB_per_formula_unit": 9.01, "magnetisation_T": 0.97, "site_moments_μB": {"V": -0.63, "Fe": 3.4, "Rh1": 0.75, "Rh2": 0.69, "Rh3": 0.57}, "spin_polarisation_at_fermi_level_percent": -33, "list_of_orders": [{"order": "parallel spins on Fe with V opposed", "energy_meV_per_magnetic_atom": 0}, {"order": "spins opposed in none of the Fe–Fe pairs at 3.34 Å, none at 3.47 Å and half at 4.05 Å", "energy_meV_per_magnetic_atom": 52}, {"order": "spins opposed in none of the Fe–Fe pairs at 3.34 Å, none at 3.47 Å and all at 4.05 Å", "energy_meV_per_magnetic_atom": 64}, {"order": "spins opposed in all of the Fe–Fe pairs at 3.34 Å, none at 3.47 Å and none at 4.05 Å", "energy_meV_per_magnetic_atom": 67}]}, "structure": {"cell": {"a": 5.258, "b": 10.204, "c": 4.055}, "sites": [["V", "2a", 0, 0, 0], ["Fe", "4h", 0.1687, 0.3613, 0.5], ["Rh", "2c", 0, 0.5, 0], ["Rh", "4g", 0.1017, 0.7681, 0], ["Rh", "4h", 0.1832, 0.1078, 0.5]], "relaxed_in": "r²SCAN", "starting_structure": "a calculated one from the Alexandria database"}, "ground_state": {"method": "r²SCAN", "program": "dft", "energy_above_hull_meV_per_atom": 90}, "notes_on_the_results": {"notes": ["By their coarse meshes of k-points, the list's energies can be several meV off.", "The polarisation is averaged over about 0.1 eV, and is negative since it favours the minority spin.", "The crystal's relaxation moved far from the starting structure.", "Spins are opposed in all of the Fe–V pairs at 3.02 Å and in none of the Fe–Fe pairs at 3.34 Å.", "This is the lowest state found from 15 collinear starts. The list's distances and energies, per V or Fe atom, are from rougher runs with fewer k-points, on the structure relaxed from parallel spins. With the two compared states relaxed and with the full k-points, the best other state whose large spins aren't parallel (spins opposed in none of the pairs at 3.34 Å, none at 3.47 Å and all at 4.05 Å) lies 46 meV per V or Fe atom higher. The list leaves out further states, from +78 up.", "The best other state, which lay at +64 meV per V or Fe atom in the rougher runs, has relaxed into a structure that differs from the ground state's by a strain of up to 2.7% and shifts of up to 0.17 Å. A start with parallel spins that is relaxed from there reaches no clearly lower form.", "The ground state leaves out spin–orbit coupling, which is strong on Rh, and can change or remove the moments, and with them the order and any gap."]}}